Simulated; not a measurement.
{"formula": "Hf2Zn", "space_group": "I4/mmm", "property": "electron–phonon coupling and superconductivity", "method": {"name": "Harmonic phonons and their coupling to the electrons by linear response in PBEsol, with spin–orbit coupling, and then the isotropic Eliashberg equations, with an assumed μ* of 0.13, the conventional value (arXiv:cond-mat/9604124), which we take at the phonons' root mean square energy", "program": "dft", "known_error": "In our tests on 11 heavy superconductors it gave 0.4 to 3.4 times the measured transition temperatures, and typically 0.8 times."}, "notes": ["The mesh of phonons stands for a supercell 11 Å wide. The electrons' smearing of 0.4 eV, with which the phonons were calculated, can hide a weak charge-density wave. For the sums over the Fermi surface, the phonons and their coupling were interpolated onto a much denser mesh.", "Our own script gets the gap at 0 K, which is Δ and not 2Δ, from the isotropic transition by Mitrović's fit, the coherence length from that gap, and the penetration depth from λ and the plasma energy, as means over directions for a crystal without defects.", "It's in PBEsol since we don't run r²SCAN's linear response with spin–orbit coupling."], "caution": "Some of these results are doubtful; see the notes after them.", "values": {"electron_phonon_coupling_lambda": 0.46, "lambda_by_the_element_that_moves": {"Hf": 0.33, "Zn": 0.13}, "three_lowest_branches_share_of_lambda_percent": 51, "most_strongly_coupled_share_of_the_zone_that_gives_half_of_lambda_percent": 37, "superconducting_temperature_K": 0.55, "superconducting_temperature_at_other_mu_star_K": {"0.10": 1.0, "0.16": 0.24}, "superconducting_temperature_anisotropic_K": 0.57, "superconducting_temperature_by_mcmillans_formula_K": 0.64, "superconducting_temperature_by_allen_and_dynes_formula_K": 0.65, "superconducting_gap_meV": 0.083, "london_penetration_depth_nm": 57, "coherence_length_nm": 740, "sommerfeld_coefficient_with_phonon_enhancement_mJ_per_K2_per_mol_of_formula_units": 7.2, "states_of_both_spins_at_fermi_level_per_eV_per_atom": 0.7, "plasma_energy_eV": 4.2, "root_mean_square_fermi_speed_1e6_m_per_s": 0.43, "coupling_weighted_logarithmic_mean_phonon_energy_meV": 12, "coupling_weighted_root_mean_square_phonon_energy_meV": 14, "lambda_times_mean_square_phonon_energy_meV2": 88, "phonon_energy_below_which_half_of_lambda_lies_meV": 12, "highest_phonon_energy_meV": 22}, "structure": {"cell": {"a": 3.234, "c": 11.2}, "sites": [["Hf", "4e", 0, 0, 0.3416], ["Zn", "2a", 0, 0, 0]], "relaxed_in": "r²SCAN", "starting_structure": "a calculated one from the Materials Project"}, "ground_state": {"method": "r²SCAN", "program": "dft", "energy_above_hull_meV_per_atom": 0, "magnetic_order": "none"}, "notes_on_the_results": {"notes": ["The values aren't for the structure given, but for the one to which it relaxes again in PBEsol without spin–orbit coupling, where its volume is 2.4% smaller.", "The anisotropic transition temperature is from equations that let the gap vary over the Fermi surface, and follow the density of states away from the Fermi level. At a quarter of that temperature, the middle 90% of the states at the Fermi level have gaps of 0.075 to 0.101 meV, a spread of 30% of their mean. With a transition under 1 K, that spread is unsure, and isn't among the values.", "With an eighth of the points on the mesh for the Fermi surface, λ comes out within 1%, and the transition within 0.1 K. The full mesh's density of states is within 3% of the converged one. The phonons' own mesh wasn't refined. The phonons were calculated directly at none of the wavevectors that would double the primitive cell, so an instability there could be missed."]}, "run_times": {"this_property": ["PBEsol single point (3 atoms, 147 k-points): 4 s on 4 vCPUs (Intel Xeon 6975P-C).", "PBEsol relaxation, 2 runs (3 atoms): 9 s (800 k-points, 6 steps) and 17 s (3,888 k-points, 4 steps) on 4 vCPUs (Intel Xeon).", "PBEsol+SOC DFPT electron–phonon coupling with its ground state, Boltzmann resistivity and Eliashberg equations (3 atoms, 675 k-points, 25-point q-mesh, 12,800-point fine k- and q-mesh): 2.9 h on 60 vCPUs (Intel Xeon).", "Together these used 172 vCPU-hours."]}}